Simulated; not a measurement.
{"series": "the step X–H + NH₃ → X–NH₂ + H₂ (X is the site's own atom), at the dangling bonds in a stack of SiO₂ on strained Si₀.₇₅Ge₀.₂₅(001)", "what_changes": "the site", "about": "These values are gathered from the members' own records, and the series may have further members that aren't given here. A pair of members is compared in the methods that have both. The methods disagree on it if two put it in opposite orders, each by more than any stated margin, and it's otherwise too close to tell if one is within that margin. Signs are counted likewise. A percentage is null where the mean size is within the margin. Agreement between methods doesn't show that they're right.", "quantities": [{"quantity": "the barrier from the start, in eV", "methods_and_checks": ["Plane-wave PAW DFT, with waves that fade out about a cutoff of 510 eV and end at 561, the one k-point (¼, ¼, ¼) and 0.01 eV of Gaussian smearing. A learned potential proposed each route, and r²SCAN and HSE06 each relaxed its ends and its elastic band, unless a member's note says otherwise. The other hybrids are single points on HSE06's path, and the other functionals on r²SCAN's. Each member has its own lowest route, so the partner atoms can differ, as well as what the series changes. A route has a start and an end. Each is this route's own local minimum, with the reactants or the products side by side, and their lowest form can lie well under it. Against 10 measured activation energies of H₂'s reaction with dangling bonds and of the H's loss, with zero-point terms, HSE06 was 0.35 eV off on average (16% of their size). That missed our marks, but beat predicting no change between like cases. The others' mean misses were: HISS 0.36 eV (17%), r²SCAN 0.39 eV (18%). At the Si and Ge of a channel, its barriers counted from H₂ in the gas were on average 0.33 eV too low (21%), and its energies to free an H atom 0.48 eV too high (18%). Some of the measured barriers count from H₂ dissolved in the oxide, which could move that first error by 0.1 eV (6%) either way. Those are all in Si, SiGe, SiC or SiO₂, and no other material's, passivant's or step's energy was checked. On SiO₂ on strained Si₀.₇₅Ge₀.₂₅(001): The disorder of so small a cell leaves a built-in field of about 0.5 V/nm in the film, in HSE06, which shifts its levels with depth. The alloy's order has two planes of pure Si and two of half Ge in turn, which a trend with depth will follow. The three planes beside interface 2 have no Ge."], "members": [{"member": "a dangling bond on Si, backed by three O, at H113, 3.6 Å into the amorphous SiO₂ from interface 2, strained Si₀.₇₅Ge₀.₂₅(001) under SiO₂", "note": "In HSE06 the program warned that an end may lie above its minimum, which would make the barrier from it too low. In r²SCAN another route's start, with the reactants placed otherwise, lies 0.13 eV under this one's, so the barrier from there is that much higher. In r²SCAN another route's end, with the products placed otherwise, lies 0.12 eV under this one's, so the barrier from there is that much higher.", "HSE06": 1.4, "HISS": 1.57, "r²SCAN": 1.39, "r²SCAN+rVV10": 1.38, "RPBE": 1.2}, {"member": "a dangling bond on Si, backed by three Si, at H110, 0.8 Å into the Si₀.₇₅Ge₀.₂₅ from interface 2, strained Si₀.₇₅Ge₀.₂₅(001) under SiO₂", "HSE06": 1.0, "HISS": 1.16, "r²SCAN": 1.03, "r²SCAN+rVV10": 1.03, "RPBE": 0.93}, {"member": "a dangling bond on Si, backed by two Si and one Ge (a centre of the Pb family), at H106, 0.9 Å into the Si₀.₇₅Ge₀.₂₅ from interface 1, strained Si₀.₇₅Ge₀.₂₅(001) under SiO₂", "HSE06": 1.39, "HISS": 1.54, "r²SCAN": 1.44, "r²SCAN+rVV10": 1.42, "RPBE": 1.29}, {"member": "a dangling bond on Si, backed by two Si and one Ge (a model of the Pb1 centre), at H109, 1.0 Å into the Si₀.₇₅Ge₀.₂₅ from interface 1, strained Si₀.₇₅Ge₀.₂₅(001) under SiO₂", "note": "In HSE06 and r²SCAN the step between the relaxed ends differs from its name, as Si125–N210 also forms. In HSE06 and r²SCAN the program warned that an end may lie above its minimum, which would make the barrier from it too low. In HSE06 the path dips at least 0.19 eV under its start on that side of the top, so the barrier from that dip is higher.", "HSE06": 1.86, "HISS": 2.0, "r²SCAN": 1.89, "r²SCAN+rVV10": 1.86, "RPBE": 1.95}], "agreement": {"margin": 0.05, "all methods": {"on_each_member's_sign": {"agree": 4, "disagree": 0}, "on_each_pair's_order": {"agree": 5, "disagree": 0, "too_close_to_tell": 1}}, "HISS against HSE06": {"on_each_member's_sign": {"agree": 4, "disagree": 0}, "on_each_pair's_order": {"agree": 5, "disagree": 0, "too_close_to_tell": 1}, "mean_difference": 0.155, "mean_absolute_difference_as_percent_of_the_mean_size": 11.0, "mean_absolute_difference_in_changes_between_members_as_percent_of_their_mean_size": 3.9}, "r²SCAN against HSE06": {"on_each_member's_sign": {"agree": 4, "disagree": 0}, "on_each_pair's_order": {"agree": 5, "disagree": 0, "too_close_to_tell": 1}, "mean_difference": 0.025, "mean_absolute_difference_as_percent_of_the_mean_size": 2.1, "mean_absolute_difference_in_changes_between_members_as_percent_of_their_mean_size": 6.9}, "r²SCAN+rVV10 against HSE06": {"on_each_member's_sign": {"agree": 4, "disagree": 0}, "on_each_pair's_order": {"agree": 5, "disagree": 0, "too_close_to_tell": 1}, "mean_difference": 0.01, "mean_absolute_difference_as_percent_of_the_mean_size": 1.4, "mean_absolute_difference_in_changes_between_members_as_percent_of_their_mean_size": 6.9}, "RPBE against HSE06": {"on_each_member's_sign": {"agree": 4, "disagree": 0}, "on_each_pair's_order": {"agree": 5, "disagree": 0, "too_close_to_tell": 1}, "mean_difference": -0.07, "mean_absolute_difference_as_percent_of_the_mean_size": 8.1, "mean_absolute_difference_in_changes_between_members_as_percent_of_their_mean_size": 34.7}}}, {"quantity": "the reverse barrier, in eV", "methods_and_checks": ["Plane-wave PAW DFT, with waves that fade out about a cutoff of 510 eV and end at 561, the one k-point (¼, ¼, ¼) and 0.01 eV of Gaussian smearing. A learned potential proposed each route, and r²SCAN and HSE06 each relaxed its ends and its elastic band, unless a member's note says otherwise. The other hybrids are single points on HSE06's path, and the other functionals on r²SCAN's. Each member has its own lowest route, so the partner atoms can differ, as well as what the series changes. A route has a start and an end. Each is this route's own local minimum, with the reactants or the products side by side, and their lowest form can lie well under it. Against 10 measured activation energies of H₂'s reaction with dangling bonds and of the H's loss, with zero-point terms, HSE06 was 0.35 eV off on average (16% of their size). That missed our marks, but beat predicting no change between like cases. The others' mean misses were: HISS 0.36 eV (17%), r²SCAN 0.39 eV (18%). At the Si and Ge of a channel, its barriers counted from H₂ in the gas were on average 0.33 eV too low (21%), and its energies to free an H atom 0.48 eV too high (18%). Some of the measured barriers count from H₂ dissolved in the oxide, which could move that first error by 0.1 eV (6%) either way. Those are all in Si, SiGe, SiC or SiO₂, and no other material's, passivant's or step's energy was checked. On SiO₂ on strained Si₀.₇₅Ge₀.₂₅(001): The disorder of so small a cell leaves a built-in field of about 0.5 V/nm in the film, in HSE06, which shifts its levels with depth. The alloy's order has two planes of pure Si and two of half Ge in turn, which a trend with depth will follow. The three planes beside interface 2 have no Ge."], "members": [{"member": "a dangling bond on Si, backed by three O, at H113, 3.6 Å into the amorphous SiO₂ from interface 2, strained Si₀.₇₅Ge₀.₂₅(001) under SiO₂", "note": "In HSE06 the program warned that an end may lie above its minimum, which would make the barrier from it too low. In r²SCAN another route's start, with the reactants placed otherwise, lies 0.13 eV under this one's, so the barrier from there is that much higher. In r²SCAN another route's end, with the products placed otherwise, lies 0.12 eV under this one's, so the barrier from there is that much higher.", "HSE06": 1.64, "HISS": 1.83, "r²SCAN": 1.69, "r²SCAN+rVV10": 1.69, "RPBE": 1.51}, {"member": "a dangling bond on Si, backed by three Si, at H110, 0.8 Å into the Si₀.₇₅Ge₀.₂₅ from interface 2, strained Si₀.₇₅Ge₀.₂₅(001) under SiO₂", "HSE06": 0.91, "HISS": 1.05, "r²SCAN": 0.95, "r²SCAN+rVV10": 0.96, "RPBE": 0.89}, {"member": "a dangling bond on Si, backed by two Si and one Ge (a centre of the Pb family), at H106, 0.9 Å into the Si₀.₇₅Ge₀.₂₅ from interface 1, strained Si₀.₇₅Ge₀.₂₅(001) under SiO₂", "HSE06": 1.22, "HISS": 1.4, "r²SCAN": 1.3, "r²SCAN+rVV10": 1.27, "RPBE": 1.14}, {"member": "a dangling bond on Si, backed by two Si and one Ge (a model of the Pb1 centre), at H109, 1.0 Å into the Si₀.₇₅Ge₀.₂₅ from interface 1, strained Si₀.₇₅Ge₀.₂₅(001) under SiO₂", "note": "In HSE06 and r²SCAN the step between the relaxed ends differs from its name, as Si125–N210 also forms. In HSE06 and r²SCAN the program warned that an end may lie above its minimum, which would make the barrier from it too low. In HSE06 the path dips at least 0.19 eV under its start on that side of the top, so the barrier from that dip is higher.", "HSE06": 1.7, "HISS": 1.83, "r²SCAN": 1.72, "r²SCAN+rVV10": 1.71, "RPBE": 1.68}], "agreement": {"margin": 0.05, "all methods": {"on_each_member's_sign": {"agree": 4, "disagree": 0}, "on_each_pair's_order": {"agree": 5, "disagree": 0, "too_close_to_tell": 1}}, "HISS against HSE06": {"on_each_member's_sign": {"agree": 4, "disagree": 0}, "on_each_pair's_order": {"agree": 5, "disagree": 0, "too_close_to_tell": 1}, "mean_difference": 0.16, "mean_absolute_difference_as_percent_of_the_mean_size": 11.7, "mean_absolute_difference_in_changes_between_members_as_percent_of_their_mean_size": 7.9}, "r²SCAN against HSE06": {"on_each_member's_sign": {"agree": 4, "disagree": 0}, "on_each_pair's_order": {"agree": 5, "disagree": 0, "too_close_to_tell": 1}, "mean_difference": 0.0475, "mean_absolute_difference_as_percent_of_the_mean_size": 3.5, "mean_absolute_difference_in_changes_between_members_as_percent_of_their_mean_size": 6.8}, "r²SCAN+rVV10 against HSE06": {"on_each_member's_sign": {"agree": 4, "disagree": 0}, "on_each_pair's_order": {"agree": 5, "disagree": 0, "too_close_to_tell": 1}, "mean_difference": 0.04, "mean_absolute_difference_as_percent_of_the_mean_size": 2.9, "mean_absolute_difference_in_changes_between_members_as_percent_of_their_mean_size": 4.3}, "RPBE against HSE06": {"on_each_member's_sign": {"agree": 4, "disagree": 0}, "on_each_pair's_order": {"agree": 6, "disagree": 0}, "mean_difference": -0.0625, "mean_absolute_difference_as_percent_of_the_mean_size": 4.6, "mean_absolute_difference_in_changes_between_members_as_percent_of_their_mean_size": 14.0}}}, {"quantity": "the reaction energy, in eV", "methods_and_checks": ["Plane-wave PAW DFT, with waves that fade out about a cutoff of 510 eV and end at 561, the one k-point (¼, ¼, ¼) and 0.01 eV of Gaussian smearing. A learned potential proposed each route, and r²SCAN and HSE06 each relaxed its ends and its elastic band, unless a member's note says otherwise. The other hybrids are single points on HSE06's path, and the other functionals on r²SCAN's. Each member has its own lowest route, so the partner atoms can differ, as well as what the series changes. A route has a start and an end. Each is this route's own local minimum, with the reactants or the products side by side, and their lowest form can lie well under it. Against 10 measured activation energies of H₂'s reaction with dangling bonds and of the H's loss, with zero-point terms, HSE06 was 0.35 eV off on average (16% of their size). That missed our marks, but beat predicting no change between like cases. The others' mean misses were: HISS 0.36 eV (17%), r²SCAN 0.39 eV (18%). At the Si and Ge of a channel, its barriers counted from H₂ in the gas were on average 0.33 eV too low (21%), and its energies to free an H atom 0.48 eV too high (18%). Some of the measured barriers count from H₂ dissolved in the oxide, which could move that first error by 0.1 eV (6%) either way. Those are all in Si, SiGe, SiC or SiO₂, and no other material's, passivant's or step's energy was checked. On SiO₂ on strained Si₀.₇₅Ge₀.₂₅(001): The disorder of so small a cell leaves a built-in field of about 0.5 V/nm in the film, in HSE06, which shifts its levels with depth. The alloy's order has two planes of pure Si and two of half Ge in turn, which a trend with depth will follow. The three planes beside interface 2 have no Ge."], "members": [{"member": "a dangling bond on Si, backed by three O, at H113, 3.6 Å into the amorphous SiO₂ from interface 2, strained Si₀.₇₅Ge₀.₂₅(001) under SiO₂", "note": "In HSE06 the program warned that an end may lie above its minimum, which would make the barrier from it too low. In r²SCAN another route's start, with the reactants placed otherwise, lies 0.13 eV under this one's, so the barrier from there is that much higher. In r²SCAN another route's end, with the products placed otherwise, lies 0.12 eV under this one's, so the barrier from there is that much higher.", "HSE06": -0.24, "HISS": -0.26, "r²SCAN": -0.29, "r²SCAN+rVV10": -0.31, "RPBE": -0.31}, {"member": "a dangling bond on Si, backed by three Si, at H110, 0.8 Å into the Si₀.₇₅Ge₀.₂₅ from interface 2, strained Si₀.₇₅Ge₀.₂₅(001) under SiO₂", "HSE06": 0.09, "HISS": 0.1, "r²SCAN": 0.08, "r²SCAN+rVV10": 0.07, "RPBE": 0.05}, {"member": "a dangling bond on Si, backed by two Si and one Ge (a centre of the Pb family), at H106, 0.9 Å into the Si₀.₇₅Ge₀.₂₅ from interface 1, strained Si₀.₇₅Ge₀.₂₅(001) under SiO₂", "HSE06": 0.17, "HISS": 0.14, "r²SCAN": 0.14, "r²SCAN+rVV10": 0.14, "RPBE": 0.15}, {"member": "a dangling bond on Si, backed by two Si and one Ge (a model of the Pb1 centre), at H109, 1.0 Å into the Si₀.₇₅Ge₀.₂₅ from interface 1, strained Si₀.₇₅Ge₀.₂₅(001) under SiO₂", "note": "In HSE06 and r²SCAN the step between the relaxed ends differs from its name, as Si125–N210 also forms. In HSE06 and r²SCAN the program warned that an end may lie above its minimum, which would make the barrier from it too low. In HSE06 the path dips at least 0.19 eV under its start on that side of the top, so the barrier from that dip is higher.", "HSE06": 0.17, "HISS": 0.17, "r²SCAN": 0.16, "r²SCAN+rVV10": 0.15, "RPBE": 0.27}], "agreement": {"margin": 0.05, "all methods": {"on_each_member's_sign": {"agree": 3, "disagree": 0, "too_close_to_tell": 1}, "on_each_pair's_order": {"agree": 4, "disagree": 0, "too_close_to_tell": 2}}, "HISS against HSE06": {"on_each_member's_sign": {"agree": 4, "disagree": 0}, "on_each_pair's_order": {"agree": 4, "disagree": 0, "too_close_to_tell": 2}, "mean_difference": -0.01, "mean_absolute_difference_as_percent_of_the_mean_size": 9.0, "mean_absolute_difference_in_changes_between_members_as_percent_of_their_mean_size": 10.7}, "r²SCAN against HSE06": {"on_each_member's_sign": {"agree": 4, "disagree": 0}, "on_each_pair's_order": {"agree": 5, "disagree": 0, "too_close_to_tell": 1}, "mean_difference": -0.025, "mean_absolute_difference_as_percent_of_the_mean_size": 14.9, "mean_absolute_difference_in_changes_between_members_as_percent_of_their_mean_size": 10.7}, "r²SCAN+rVV10 against HSE06": {"on_each_member's_sign": {"agree": 4, "disagree": 0}, "on_each_pair's_order": {"agree": 5, "disagree": 0, "too_close_to_tell": 1}, "mean_difference": -0.035, "mean_absolute_difference_as_percent_of_the_mean_size": 20.9, "mean_absolute_difference_in_changes_between_members_as_percent_of_their_mean_size": 12.2}, "RPBE against HSE06": {"on_each_member's_sign": {"agree": 3, "disagree": 0, "too_close_to_tell": 1}, "on_each_pair's_order": {"agree": 5, "disagree": 0, "too_close_to_tell": 1}, "mean_difference": -0.0075, "mean_absolute_difference_as_percent_of_the_mean_size": 34.3, "mean_absolute_difference_in_changes_between_members_as_percent_of_their_mean_size": 40.5}}}, {"quantity": "the top's height over the separated reactants, with the site neutral, any molecule in the gas and any carrier at the band edge of Si₀.₇₅Ge₀.₂₅, in eV", "methods_and_checks": ["Plane-wave PAW DFT, with waves that fade out about a cutoff of 510 eV and end at 561, the one k-point (¼, ¼, ¼) and 0.01 eV of Gaussian smearing. A learned potential proposed each route, and r²SCAN and HSE06 each relaxed its ends and its elastic band, unless a member's note says otherwise. The other hybrids are single points on HSE06's path, and the other functionals on r²SCAN's. Each member has its own lowest route, so the partner atoms can differ, as well as what the series changes. A route has a start and an end. Each is this route's own local minimum, with the reactants or the products side by side, and their lowest form can lie well under it. Against 10 measured activation energies of H₂'s reaction with dangling bonds and of the H's loss, with zero-point terms, HSE06 was 0.35 eV off on average (16% of their size). That missed our marks, but beat predicting no change between like cases. The others' mean misses were: HISS 0.36 eV (17%), r²SCAN 0.39 eV (18%). At the Si and Ge of a channel, its barriers counted from H₂ in the gas were on average 0.33 eV too low (21%), and its energies to free an H atom 0.48 eV too high (18%). Some of the measured barriers count from H₂ dissolved in the oxide, which could move that first error by 0.1 eV (6%) either way. Those are all in Si, SiGe, SiC or SiO₂, and no other material's, passivant's or step's energy was checked. On SiO₂ on strained Si₀.₇₅Ge₀.₂₅(001): The disorder of so small a cell leaves a built-in field of about 0.5 V/nm in the film, in HSE06, which shifts its levels with depth. The alloy's order has two planes of pure Si and two of half Ge in turn, which a trend with depth will follow. The three planes beside interface 2 have no Ge."], "members": [{"member": "a dangling bond on Si, backed by three O, at H113, 3.6 Å into the amorphous SiO₂ from interface 2, strained Si₀.₇₅Ge₀.₂₅(001) under SiO₂", "note": "In HSE06 the program warned that an end may lie above its minimum, which would make the barrier from it too low. In r²SCAN another route's start, with the reactants placed otherwise, lies 0.13 eV under this one's, so the barrier from there is that much higher. In r²SCAN another route's end, with the products placed otherwise, lies 0.12 eV under this one's, so the barrier from there is that much higher.", "HSE06": 1.62, "HISS": 1.73, "r²SCAN": 1.39, "r²SCAN+rVV10": 1.15, "RPBE": 1.87}, {"member": "a dangling bond on Si, backed by three Si, at H110, 0.8 Å into the Si₀.₇₅Ge₀.₂₅ from interface 2, strained Si₀.₇₅Ge₀.₂₅(001) under SiO₂", "HSE06": 1.83, "HISS": 1.9, "r²SCAN": 1.59, "r²SCAN+rVV10": 1.34, "RPBE": 2.29}, {"member": "a dangling bond on Si, backed by two Si and one Ge (a centre of the Pb family), at H106, 0.9 Å into the Si₀.₇₅Ge₀.₂₅ from interface 1, strained Si₀.₇₅Ge₀.₂₅(001) under SiO₂", "HSE06": 1.57, "HISS": 1.66, "r²SCAN": 1.38, "r²SCAN+rVV10": 1.11, "RPBE": 1.96}, {"member": "a dangling bond on Si, backed by two Si and one Ge (a model of the Pb1 centre), at H109, 1.0 Å into the Si₀.₇₅Ge₀.₂₅ from interface 1, strained Si₀.₇₅Ge₀.₂₅(001) under SiO₂", "note": "In HSE06 and r²SCAN the step between the relaxed ends differs from its name, as Si125–N210 also forms. In HSE06 and r²SCAN the program warned that an end may lie above its minimum, which would make the barrier from it too low. In HSE06 the path dips at least 0.19 eV under its start on that side of the top, so the barrier from that dip is higher.", "HSE06": 1.91, "HISS": 2.0, "r²SCAN": 1.69, "r²SCAN+rVV10": 1.42, "RPBE": 2.35}], "agreement": {"margin": 0.05, "all methods": {"on_each_member's_sign": {"agree": 4, "disagree": 0}, "on_each_pair's_order": {"agree": 5, "disagree": 1}}, "HISS against HSE06": {"on_each_member's_sign": {"agree": 4, "disagree": 0}, "on_each_pair's_order": {"agree": 5, "disagree": 0, "too_close_to_tell": 1}, "mean_difference": 0.09, "mean_absolute_difference_as_percent_of_the_mean_size": 5.2, "mean_absolute_difference_in_changes_between_members_as_percent_of_their_mean_size": 9.8}, "r²SCAN against HSE06": {"on_each_member's_sign": {"agree": 4, "disagree": 0}, "on_each_pair's_order": {"agree": 5, "disagree": 0, "too_close_to_tell": 1}, "mean_difference": -0.22, "mean_absolute_difference_as_percent_of_the_mean_size": 12.7, "mean_absolute_difference_in_changes_between_members_as_percent_of_their_mean_size": 13.0}, "r²SCAN+rVV10 against HSE06": {"on_each_member's_sign": {"agree": 4, "disagree": 0}, "on_each_pair's_order": {"agree": 5, "disagree": 0, "too_close_to_tell": 1}, "mean_difference": -0.478, "mean_absolute_difference_as_percent_of_the_mean_size": 27.6, "mean_absolute_difference_in_changes_between_members_as_percent_of_their_mean_size": 8.9}, "RPBE against HSE06": {"on_each_member's_sign": {"agree": 4, "disagree": 0}, "on_each_pair's_order": {"agree": 5, "disagree": 0, "too_close_to_tell": 1}, "mean_difference": 0.385, "mean_absolute_difference_as_percent_of_the_mean_size": 22.2, "mean_absolute_difference_in_changes_between_members_as_percent_of_their_mean_size": 55.3}}}]}